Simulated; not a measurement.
{"material": "amorphous Al₃₆Na₃₁Si₁₇Zr₁₆ oxide", "nominal_atomic_percent": {"Al": 15.29, "Na": 13.16, "O": 57.54, "Si": 7.22, "Zr": 6.79}, "how_its_cells_were_made": "The learned potential PET-MAD-S 1.6 cooled 6 melts of about 98 atoms (starting temperature 3300 to 3700 K) at 73 to 82 K/ps, with its pressure corrected to DFT's, to 45% of their starting temperature, and then to 300 K in a few ps. VASP, in r²SCAN+rVV10 without spin, then relaxed each glass's atoms and volume at 0 K. Springs kept the hot anions from pairing. So fast a quench leaves more disorder than a real glass has, and the composition may really crystallise or unmix.", "cell": "Number 2 of 6. One cell's values scatter about the glass's.", "atoms_in_the_cell": {"Al": 15, "Na": 13, "O": 57, "Si": 7, "Zr": 7}, "structure": {"method": "A learned potential's quench, last relaxed in r²SCAN+rVV10 by our DFT code.", "cubic_cell_side_angstrom": 11.061, "positions_angstrom": {"Al": [[1.28, 8.49, 8.1], [10.76, 9.66, 0.92], [0.73, 0.03, 9.3], [7.39, 5.17, 0.43], [8.56, 8.92, 2.56], [2.35, 9.82, 1.48], [1.98, 7.19, 10.93], [9.15, 7.08, 4.68], [8.24, 6.33, 8.05], [1.55, 6.78, 5.19], [8.45, 7.85, 10.89], [6.11, 9.87, 4.27], [3.26, 1.23, 10.9], [1.05, 2.57, 9.0], [10.72, 0.45, 3.06]], "Na": [[6.73, 4.13, 6.61], [5.4, 8.86, 1.04], [2.18, 4.31, 1.32], [4.45, 3.58, 8.71], [3.05, 0.31, 4.17], [10.72, 1.77, 0.41], [8.59, 3.04, 9.2], [5.17, 7.15, 6.63], [6.94, 0.81, 6.82], [8.52, 2.97, 3.71], [10.94, 1.01, 6.14], [3.93, 10.13, 9.21], [7.45, 0.38, 1.41]], "O": [[1.03, 1.17, 4.24], [4.93, 8.62, 4.79], [8.89, 4.67, 10.89], [8.95, 7.42, 6.66], [2.19, 5.21, 5.8], [8.76, 4.7, 7.62], [1.68, 1.38, 10.19], [7.94, 9.16, 8.19], [1.77, 3.72, 3.47], [1.31, 8.62, 0.66], [9.55, 8.21, 1.14], [4.07, 5.82, 8.42], [5.33, 5.42, 5.03], [3.72, 7.08, 11.05], [2.83, 6.96, 4.0], [6.51, 2.52, 8.41], [9.51, 0.47, 4.42], [6.48, 1.86, 11.05], [4.27, 2.65, 4.72], [6.57, 6.35, 8.25], [0.93, 5.8, 0.21], [7.97, 7.24, 3.3], [3.45, 10.68, 0.45], [5.26, 0.3, 4.57], [0.11, 5.43, 7.88], [10.89, 3.41, 9.89], [10.69, 10.62, 10.54], [8.53, 5.39, 4.97], [2.24, 3.68, 8.4], [4.36, 1.4, 9.52], [6.94, 9.67, 2.73], [7.04, 6.88, 0.26], [6.47, 0.01, 9.02], [7.42, 10.03, 5.43], [9.74, 10.06, 6.5], [5.81, 4.65, 10.78], [10.65, 8.67, 8.36], [9.1, 6.93, 9.5], [1.85, 7.67, 6.65], [10.61, 2.26, 2.61], [6.06, 2.0, 2.75], [5.57, 8.63, 9.41], [7.13, 4.54, 2.06], [9.53, 10.5, 2.05], [3.36, 9.26, 2.79], [6.91, 2.37, 5.22], [0.18, 1.3, 8.19], [10.73, 3.27, 5.11], [7.67, 9.43, 10.75], [10.89, 6.52, 4.92], [1.71, 7.18, 9.18], [0.91, 10.65, 2.07], [1.89, 10.03, 8.55], [3.6, 2.6, 0.85], [9.48, 8.87, 4.21], [4.51, 4.61, 2.59], [5.12, 7.24, 2.66]], "Si": [[9.35, 8.82, 7.49], [5.99, 1.52, 9.53], [0.58, 2.69, 3.85], [8.97, 10.18, 5.07], [6.89, 9.56, 9.36], [4.02, 8.01, 3.57], [5.69, 1.86, 4.35]], "Zr": [[10.56, 5.34, 9.98], [10.13, 4.88, 6.14], [5.27, 6.54, 9.87], [5.41, 3.23, 1.3], [3.58, 4.45, 4.34], [6.4, 5.89, 3.4], [2.19, 5.6, 7.82]]}}, "density": {"method": "The volume that VASP's r²SCAN+rVV10 gave after the learned potential's quench.", "known_error": "It was 4% from the measured density (root mean square) in 45 oxide glasses and dense films.", "g_per_cm3": 3.01}, "thermal_conductivity": {"method": "Calculated by the harmonic theory of Allen and Feldman, in r²SCAN+rVV10 without spin, by our plane-wave PAW DFT code. That relaxed the cell's atoms again at its volume, to 0.003 eV/Å, and found its force constants by perturbation theory, at 500 eV and Γ. They were interpolated to 4×4×4 wavevectors, with the long-ranged forces of the Born charges. A mode's diffusivity sums its couplings to the others by the heat flux, and we gave that sum's delta function a Gaussian's standard deviation of 1.2 meV, which is four spacings of the lower half of the modes. The modes have Bose–Einstein statistics, and the structure is frozen at every temperature. Anharmonicity, the long free paths of sound waves, any electrons' heat and a film's interfaces are left out.", "known_error": "It usually reads low, and it failed its check on films. For about 55 bulk oxide glasses at room temperature, it gave a median 0.8 of the measured value, and 0.65 to 1.1 for eight in ten. About a quarter of those were measured as diffusivities, which we multiplied by our own heat capacities. For 19 oxide and nitride films the median was 0.8 too, but that range was 0.5 to 1.6, and it predicted the changes between one laboratory's films no better than assuming none. In–Zn and In–Ga–Zn oxides read 0.45 to 0.75, and no oxide of Hf or Zr could be checked. Other temperatures are nearly unchecked, and the cold values can be much lower still, as Si₃N₄'s was at 100 K.", "cautions": ["Some of these results are doubtful; see the notes after them."], "at_300_k_w_per_m_k": 0.865, "along_x_y_and_z_at_300_k_w_per_m_k": [0.904, 0.898, 0.791], "by_temperature_w_per_m_k": {"100 K": 0.439, "150 K": 0.609, "200 K": 0.724, "250 K": 0.806, "300 K": 0.865, "400 K": 0.941, "500 K": 0.985, "600 K": 1.01}, "notes_on_the_results": {"cautions": ["In this cell, some interpolated modes away from Γ are imaginary, and are left out."]}}, "dielectric_response": {"method": "Perturbation theory in r²SCAN+rVV10 by our DFT code, on a shifted 2×2×2 mesh, with the ions' part from the harmonic modes at Γ. One soft mode can dominate that part in a cell.", "known_error": "These weren't themselves checked against measurements. In 356 oxide cells both constants were a median 2% above those of a method in VASP, whose static constant erred by about 25% against measured oxides. That one was 1.6 to 1.8 times too high for five of nine films with much La or Zr, and only 0.4 to 0.6 of the four highest measured constants, those of Nb₂O₅, SrTa₂O₆, LaLuO₃ and a bismuth borate.", "electronic_dielectric_constant": 2.69, "static_dielectric_constant": 9.77, "mean_born_charges_e": {"Al": 2.61, "Na": 1.08, "O": -1.85, "Si": 3.11, "Zr": 4.4}}, "run_times": ["r²SCAN+rVV10 relaxation, perturbation theory with a field and Allen–Feldman sums in our DFT code (99 atoms): 475 s on 16 vCPUs (AMD EPYC)."]}